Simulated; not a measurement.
{"formula": "Cu2ScGaO4", "space_group": "P-3m1", "property": "point defect", "of": {"defect": "interstitial H"}, "method": {"name": "HSE06 supercell at one k-point, with the atoms held where r²SCAN left them after a search in PBEsol, and corrected for its size", "program": "VASP 6.6.1, with our DFT code for the band gap and the permittivities, and pydefect 0.10.1 for the correction", "known_error": "Hydrogen's levels were 0.09 eV from measured ones on average in eight semiconductors."}, "notes": ["Charges from +1 to −1 were calculated, in a supercell of 96 atoms whose images lie 10.7 Å apart. There, at one mean-value k-point, away from Γ, VASP relaxed twelve defect structures with PBEsol, and then, with r²SCAN, the best at each charge that the defect held. A relaxation stops, often at its first step in the second functional, once it is predicted to gain under 4 meV more in the first or 8 meV in the second, and that gain is counted. One that runs out of steps may have up to 50 meV left. The size correction (after Kumagai and Oba) uses a static permittivity of 7.4 to 13.1 by axis.", "Only its likeliest places were calculated, so a lower one may have been missed. Only the nearest neighbours are listed, so longer bonds may be left out.", "The remaining notes are on the crystal's structure and ground state.", "r²SCAN binds monovalent Cu in oxides too weakly against divalent Cu and the metal, by about 0.1 eV for each Cu atom in our test against measurement. So it makes Cu₂O unstable against CuO and Cu, though the real one is stable.", "r²SCAN puts Cu's and Ag's filled d levels too high, so such a compound's gap is typically 0.8 to 1.5 eV too narrow, and can close."], "caution": "Some of these results are doubtful; see the notes after them.", "structure": {"cell": {"a": 3.092, "c": 11.411}, "sites": [["Cu", "2d", "1/3", "2/3", 0.2538], ["Sc", "1a", 0, 0, 0], ["Ga", "1b", 0, 0, 0.5], ["O", "2d", "1/3", "2/3", 0.0937], ["O", "2d", "1/3", "2/3", 0.4154]], "relaxed_in": "r²SCAN", "starting_structure": "a calculated one from the Open Quantum Materials Database"}, "values": {"host_band_gap_eV": 2.52, "stable_charges": [1, 0, -1], "transition_levels": [{"charges": "+1/0", "above_valence_band_eV": 0.77, "below_conduction_band_eV": 1.75}, {"charges": "0/-1", "above_valence_band_eV": 2.17, "below_conduction_band_eV": 0.36}]}, "ground_state": {"method": "r²SCAN", "program": "our DFT code", "energy_above_hull_meV_per_atom": 38, "magnetic_order": "none"}, "notes_on_the_results": {"notes": ["VASP then ran HSE06 on three of the defect's structures and on the perfect cell, with the atoms held. Those are the states that were stable in r²SCAN or might become so, and the hybrid hasn't tested any other charge. The valence-band top is the perfect cell's highest level, moved by r²SCAN's step from its k-point to the true top, and the gap of 2.5 eV is HSE06's by our DFT code.", "As the Fermi level rises through the gap, the defect's charge goes from +1 to 0, then −1. (+1/0) lies 0.77 eV above the valence-band top and 1.75 eV below the conduction-band bottom. (0/−1) lies 2.17 eV above the valence-band top and 0.36 eV below the conduction-band bottom.", "Counting from the valence-band top, the study from r²SCAN's energies, in the same gap, has (+1/0) at 1.20 eV; (0/−1) at 2.25 eV.", "At a charge of +1, it has 3 Cu at 1.71 Å. At a charge of 0, with one unpaired electron and 77% of the atoms' spin on three Cu and one H, it has 3 Cu at 1.70 Å. At a charge of −1, it has 3 Cu at 1.70 Å.", "HSE06 often makes so wide a gap too narrow, by a few tenths of an eV or, in the widest, by over 2 eV, so levels may lie further from one edge or both than is given, and one just inside the true gap may be missed."]}, "run_times": {"this_property": ["Our DFT code, r²SCAN single point (8 atoms, 144 k-points): 5 s on 4 vCPUs (AMD EPYC).", "Our DFT code, HSE06 single point with band energies (8 atoms, 225 k-points, bands at 3 k-points): 69 s on 16 vCPUs (AMD EPYC).", "Our DFT code, r²SCAN single point with band energies (8 atoms, 225 k-points, bands at 4 k-points): 9 s on 4 vCPUs (AMD EPYC).", "Our DFT code, r²SCAN DFPT Γ-point phonons, permittivity and Born charges with their ground state (8 atoms, 225 k-points, further k-points of its own for the field's response): 17 s on 16 vCPUs (AMD EPYC).", "pydefect, finite-size charge corrections, 15 runs: 2 to 4 s each on 4 vCPUs, summing to 34 s.", "Its runs, timed or not, include those on the perfect crystal, and the semilocal search for the defect's structures."]}}